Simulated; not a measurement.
{"material": "amorphous SiO₂/largely crystalline HfO₂ with an oxide layer of 75% Ag and 25% B", "family": "dipole layers between amorphous silica and largely crystalline hafnia", "design": {"dopant": "B", "codopant": "Ag", "share": 75}, "added_cations_1e14_per_cm2": {"Ag": 5.44, "B": 1.81}, "method": "Learned potentials made this structure. NEP89 quenched the two films, and PET-MAD relaxed them, and then, with every mass set to 25 u, melted the middle of the stack at 5000 K, held it at 3200 K for 4.5 ps, cooled it to 1400 K in 9 ps and then to 100 K, and relaxed it. r²SCAN at 500 eV (PAW, Γ point, dipole correction) then relaxed it for up to 12 steps, towards 0.12 eV/Å. Atoms tagged 0 stayed where the potentials put them, and those tagged 2 moved as one body. The undoped stacks' and crystalline oxides' values were calculated beforehand in the DFT code, with the same PAW files. A threshold shift is the vacuum step of a blank, which is the same stack with a layer of HfO₂, less this stack's.", "check_against_measurements": "This method missed its check: for six elements, differences between mean shifts were 0.32 V off, where 0.25 was allowed and predicting no change gives 0.44. That supports a large change's direction, and not its size. The other quantities are unchecked. No measured shift was compared for Ag. No measured shift was compared for B.", "limits": "There is no silicon channel, gate metal or fixed charge, and the layer was put at the interface by hand. The potentials have no explicit long-range electrostatics. PET-MAD's energies favour large dipoles more than r²SCAN's do, so it probably exaggerates differences between layers. The slab's free faces can set its gap. The melt's height is fixed by an assumed volume for each oxide, which the added thickness mostly repeats.", "note": "This is one small glass. Its step scatters from glass to glass by 0.6 to 1.2 V, depending on the layer, so only the mean of many is a prediction. A state's shares are as the DFT code divides it among the atoms, and another division would give other shares.", "zero_of_the_shifts": "The blank only adds HfO₂ to HfO₂, which should shift nothing, yet its vacuum step lies 0.26 ± 0.05 V from that of the stack with no layer, for an unknown cause. So the zero of these shifts is unsure by about that much, and those from the blank were mostly more negative than the measured ones.", "threshold_shift_of_all_cells_V": {"mean": -0.777, "standard_error": 0.094, "cells": 124, "mean_from_the_stack_with_no_layer": -0.51}, "r2SCAN": {"vacuum_step_hafnia_less_silica_eV": 1.954, "slab_gap_eV": 1.671, "highest_filled_state_shares": {"O": 0.68, "Si": 0.0, "Hf": 0.03, "Ag": 0.29, "B": 0.0}, "lowest_empty_state_shares": {"O": 0.57, "Si": 0.13, "Hf": 0.0, "Ag": 0.3, "B": 0.0}, "threshold_shift_V": -3.815, "largest_force_left_eV_per_angstrom": 0.065, "dopants": {"Ag": {"effective_coordination_number": 3.66, "oxygen_bond_angstrom": 2.363, "share_of_its_oxygens_on_Si": 0.25, "share_of_its_oxygens_on_Hf": 0.7}, "B": {"effective_coordination_number": 2.96, "oxygen_bond_angstrom": 1.384, "share_of_its_oxygens_on_Si": 0.0, "share_of_its_oxygens_on_Hf": 0.83}}, "Si_O_Si_bridges": 46, "oxygens_on_one_Si": 4, "O_O_bonds": 0}, "structure_from_the_learned_potentials": {"cell_angstrom": [10.5, 10.5, 28.0], "elements": "O O O O Si O Si O O O O O Si O O Si Si Si O Si Si O O O Si O Si O O Si O O O Si O O O O O Si Si O O Si O O O O O Si Si O O O O O O Si Si O Si O O O Si Si O O Si O O Si O Hf Hf O O O O O O O O O O O O Hf O O Hf Hf O O O Hf Hf O O Hf O Hf Hf O Hf Hf Hf Hf O O Hf O Hf O O O O O O O O O O Hf O O O O Hf Hf Hf Hf O O O O Hf O Hf O O Hf O O Ag O Ag Ag B O O Ag B O O O Ag Ag", "tags": "01001111001000010100011011110001001000001110110010001011111100011010110121211222221112211222122211121112112111222212111121112122211212222221211111111111111111", "positions_angstrom": [[7.958, 3.794, 7.435], [6.016, 8.358, 9.804], [5.118, 6.359, 5.135], [9.864, 5.05, 5.884], [2.861, 9.786, 9.308], [0.809, 2.886, 9.57], [3.3, 4.538, 10.852], [6.21, 10.006, 11.77], [9.252, 0.925, 7.587], [0.346, 1.408, 5.454], [4.799, 4.189, 11.367], [6.62, 9.999, 7.449], [1.799, 3.466, 8.398], [5.679, 4.941, 7.224], [5.818, 0.955, 5.276], [0.054, 7.63, 11.981], [1.825, 1.175, 6.131], [5.937, 8.439, 11.439], [1.164, 7.209, 6.342], [4.845, 2.131, 5.827], [5.746, 4.946, 5.591], [6.428, 3.727, 9.476], [6.595, 2.185, 11.56], [1.703, 10.051, 6.137], [0.963, 1.436, 10.346], [4.511, 7.906, 12.088], [8.03, 6.25, 11.532], [7.371, 4.775, 11.708], [5.318, 7.782, 7.465], [0.31, 5.913, 6.916], [3.46, 8.271, 5.79], [2.23, 4.107, 11.918], [8.858, 8.914, 8.616], [5.643, 9.071, 8.398], [2.779, 8.886, 10.622], [2.117, 8.838, 8.216], [7.311, 4.863, 5.127], [4.976, 3.59, 5.075], [1.847, 2.175, 7.419], [2.095, 8.552, 6.617], [9.376, 7.484, 9.207], [9.975, 8.902, 12.766], [7.681, 0.5, 9.802], [9.296, 1.217, 5.957], [9.491, 6.385, 12.292], [3.125, 3.978, 9.265], [4.357, 10.012, 8.716], [9.771, 6.56, 7.942], [8.248, 6.583, 9.955], [6.4, 3.652, 7.908], [5.002, 7.804, 5.865], [8.697, 2.614, 5.381], [0.019, 7.771, 10.342], [8.28, 0.032, 5.408], [10.263, 0.407, 9.914], [8.587, 0.594, 12.276], [3.214, 6.191, 10.613], [9.011, 0.052, 8.95], [7.268, 0.715, 11.378], [1.641, 7.373, 12.368], [6.719, 10.214, 5.812], [3.318, 1.574, 5.553], [5.481, 2.404, 7.337], [1.177, 1.617, 11.916], [9.242, 10.196, 13.48], [8.514, 4.124, 5.939], [2.285, 0.725, 9.658], [6.064, 8.851, 5.187], [6.31, 3.698, 11.079], [7.041, 7.433, 12.065], [1.253, 4.799, 7.649], [3.01, 7.566, 11.491], [6.277, 2.377, 21.101], [9.365, 9.296, 18.346], [7.742, 2.374, 22.494], [0.061, 5.309, 16.988], [5.857, 3.234, 16.148], [1.024, 5.877, 21.104], [1.025, 9.382, 21.101], [1.027, 2.38, 21.111], [9.0, 9.39, 20.904], [3.788, 7.631, 22.86], [7.448, 9.633, 18.445], [9.104, 0.57, 16.87], [7.64, 5.441, 18.229], [6.594, 4.122, 22.923], [3.752, 9.391, 20.905], [7.3, 0.781, 15.734], [3.829, 8.886, 17.18], [3.787, 4.129, 22.871], [5.164, 7.625, 21.395], [7.747, 5.874, 22.493], [3.792, 3.295, 14.051], [1.35, 7.63, 22.913], [9.003, 2.378, 20.912], [5.158, 0.627, 21.393], [1.954, 2.771, 13.451], [8.752, 7.554, 17.241], [3.513, 2.782, 17.158], [10.408, 0.63, 21.396], [5.032, 0.712, 19.285], [4.281, 5.852, 18.72], [5.525, 9.478, 18.352], [6.6, 7.625, 22.919], [9.497, 5.933, 18.6], [4.273, 1.92, 15.413], [7.747, 9.379, 22.49], [5.435, 2.412, 18.252], [10.158, 0.542, 19.288], [2.329, 1.296, 15.003], [2.497, 5.877, 22.49], [6.274, 9.376, 21.105], [2.495, 2.378, 22.498], [9.034, 4.129, 22.867], [5.174, 5.899, 16.991], [1.343, 0.627, 22.922], [0.489, 2.372, 17.281], [7.426, 2.361, 18.243], [0.722, 9.497, 17.135], [10.347, 0.55, 14.282], [9.034, 0.626, 22.868], [7.388, 4.955, 15.353], [5.09, 4.128, 19.257], [7.064, 6.487, 16.698], [6.591, 0.627, 22.919], [5.573, 0.696, 16.878], [3.785, 0.63, 22.867], [1.346, 4.131, 22.925], [10.412, 7.63, 21.391], [9.325, 2.254, 18.704], [0.553, 0.667, 16.13], [10.411, 4.127, 21.399], [2.527, 5.502, 17.904], [9.001, 5.88, 20.907], [9.039, 7.631, 22.86], [3.754, 5.875, 20.907], [2.496, 9.382, 22.488], [3.752, 2.382, 20.913], [5.159, 4.124, 21.398], [8.051, 9.854, 14.514], [6.276, 5.873, 21.108], [1.594, 4.008, 16.878], [5.112, 7.653, 19.256], [10.124, 4.048, 19.258], [2.286, 9.433, 19.017], [5.713, 0.965, 14.365], [4.782, 9.54, 14.149], [9.587, 4.737, 14.786], [4.567, 8.223, 16.214], [7.94, 2.632, 15.212], [1.179, 3.913, 14.873], [4.107, 5.419, 14.843], [7.058, 3.616, 15.575], [4.052, 7.653, 15.093], [5.972, 8.329, 16.49], [10.315, 7.69, 19.279], [1.671, 7.447, 17.053], [3.926, 6.157, 8.378]]}, "structure_after_r2SCAN": {"cell_angstrom": [10.5, 10.5, 28.0], "elements": "O O O O Si O Si O O O O O Si O O Si Si Si O Si Si O O O Si O Si O O Si O O O Si O O O O O Si Si O O Si O O O O O Si Si O O O O O O Si Si O Si O O O Si Si O O Si O O Si O Hf Hf O O O O O O O O O O O O Hf O O Hf Hf O O O Hf Hf O O Hf O Hf Hf O Hf Hf Hf Hf O O Hf O Hf O O O O O O O O O O Hf O O O O Hf Hf Hf Hf O O O O Hf O Hf O O Hf O O Ag O Ag Ag B O O Ag B O O O Ag Ag", "tags": "01001111001000010100011011110001001000001110110010001011111100011010110121211222221112211222122211121112112111222212111121112122211212222221211111111111111111", "positions_angstrom": [[7.958, 3.794, 7.435], [6.031, 8.319, 9.769], [5.118, 6.359, 5.135], [9.864, 5.05, 5.884], [2.862, 9.772, 9.316], [0.783, 2.866, 9.534], [3.264, 4.493, 10.854], [6.155, 9.993, 11.686], [9.252, 0.925, 7.587], [0.346, 1.408, 5.454], [4.795, 4.234, 11.32], [6.62, 9.999, 7.449], [1.799, 3.466, 8.398], [5.679, 4.941, 7.224], [5.818, 0.955, 5.276], [0.055, 7.596, 11.957], [1.825, 1.175, 6.131], [5.939, 8.414, 11.414], [1.164, 7.209, 6.342], [4.845, 2.131, 5.827], [5.746, 4.946, 5.591], [6.422, 3.717, 9.468], [6.568, 2.18, 11.543], [1.703, 10.051, 6.137], [0.958, 1.408, 10.297], [4.526, 7.817, 11.997], [8.038, 6.238, 11.52], [7.361, 4.774, 11.679], [5.318, 7.782, 7.465], [0.31, 5.913, 6.916], [3.46, 8.271, 5.79], [2.202, 4.011, 11.888], [8.858, 8.914, 8.616], [5.643, 9.071, 8.398], [2.778, 8.868, 10.621], [2.117, 8.838, 8.216], [7.311, 4.863, 5.127], [4.976, 3.59, 5.075], [1.847, 2.175, 7.419], [2.095, 8.552, 6.617], [9.372, 7.48, 9.21], [9.965, 8.879, 12.683], [7.678, 0.514, 9.8], [9.296, 1.217, 5.957], [9.501, 6.348, 12.244], [3.125, 3.946, 9.253], [4.357, 10.012, 8.716], [9.771, 6.56, 7.942], [8.235, 6.579, 9.935], [6.4, 3.652, 7.908], [5.002, 7.804, 5.865], [8.697, 2.614, 5.381], [0.04, 7.735, 10.31], [8.28, 0.032, 5.408], [10.276, 0.367, 9.871], [8.537, 0.534, 12.286], [3.132, 6.148, 10.595], [8.996, 0.047, 8.955], [7.235, 0.703, 11.391], [1.635, 7.346, 12.36], [6.719, 10.214, 5.812], [3.318, 1.574, 5.553], [5.481, 2.404, 7.337], [1.171, 1.517, 11.853], [9.245, 10.142, 13.47], [8.514, 4.124, 5.939], [2.289, 0.72, 9.601], [6.064, 8.851, 5.187], [6.296, 3.696, 11.08], [7.063, 7.438, 12.045], [1.253, 4.799, 7.649], [2.994, 7.533, 11.484], [6.329, 2.037, 20.869], [9.413, 8.979, 18.058], [7.794, 2.035, 22.261], [0.147, 5.101, 16.83], [5.89, 2.946, 16.019], [1.076, 5.538, 20.872], [1.076, 9.042, 20.868], [1.079, 2.041, 20.878], [9.052, 9.051, 20.671], [3.84, 7.291, 22.628], [7.466, 9.536, 17.782], [9.295, 0.404, 16.732], [7.661, 5.025, 17.948], [6.646, 3.783, 22.691], [3.803, 9.052, 20.672], [7.351, 0.496, 15.929], [3.823, 8.468, 17.018], [3.838, 3.789, 22.638], [5.216, 7.286, 21.162], [7.799, 5.534, 22.26], [3.9, 2.993, 13.798], [1.401, 7.29, 22.68], [9.054, 2.038, 20.679], [5.21, 0.288, 21.161], [2.017, 2.569, 13.408], [8.693, 7.226, 17.089], [3.55, 2.512, 17.002], [10.46, 0.29, 21.163], [5.099, 0.324, 19.092], [4.354, 5.536, 18.536], [5.542, 9.132, 18.093], [6.652, 7.285, 22.687], [9.486, 5.611, 18.41], [4.382, 1.655, 15.242], [7.799, 9.039, 22.257], [5.395, 2.066, 18.12], [10.191, 0.193, 19.074], [2.434, 1.022, 14.823], [2.548, 5.538, 22.257], [6.326, 9.037, 20.872], [2.547, 2.039, 22.266], [9.086, 3.789, 22.635], [5.144, 5.59, 16.746], [1.394, 0.288, 22.69], [0.639, 2.037, 17.19], [7.414, 1.845, 17.935], [0.691, 9.14, 16.861], [10.413, 0.504, 14.162], [9.086, 0.287, 22.636], [7.366, 4.64, 15.095], [5.183, 3.82, 19.042], [7.05, 6.123, 16.474], [6.643, 0.288, 22.686], [5.387, 0.374, 16.7], [3.836, 0.29, 22.634], [1.398, 3.792, 22.692], [10.464, 7.29, 21.159], [9.36, 1.89, 18.47], [0.698, 0.403, 15.978], [10.462, 3.787, 21.166], [2.554, 5.189, 17.898], [9.053, 5.54, 20.675], [9.09, 7.292, 22.628], [3.806, 5.535, 20.675], [2.547, 9.042, 22.256], [3.803, 2.042, 20.68], [5.211, 3.784, 21.166], [8.161, 9.691, 14.552], [6.327, 5.533, 20.876], [1.667, 3.72, 16.876], [5.272, 7.312, 19.015], [10.163, 3.711, 18.997], [2.288, 8.903, 18.807], [5.905, 0.748, 14.299], [4.961, 9.335, 14.125], [9.632, 4.258, 14.822], [4.536, 7.854, 15.999], [8.033, 2.347, 15.236], [1.331, 3.691, 14.857], [4.162, 5.145, 14.596], [7.098, 3.306, 15.446], [4.009, 7.398, 14.836], [5.945, 7.976, 16.224], [10.344, 7.384, 19.033], [1.609, 7.037, 16.677], [4.215, 6.18, 8.643]]}, "run_times": ["melt and quench of 2 cells with the learned potential PET-MAD, 64 runs (158 atoms): 3,214 to 6,331 s each on 4 vCPUs (AMD EPYC, Intel Xeon).", "r²SCAN relaxation, 126 runs (158 atoms): 135 to 856 s each on 16 vCPUs (AMD EPYC, Intel Xeon).", "HSE06 single point, 4 runs (158 atoms): 378 to 540 s each on 16 vCPUs (AMD EPYC)."]}